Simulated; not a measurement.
{"material": "amorphous Ta₅₈Bi₂₅Zn₉Al₈ oxide", "nominal_atomic_percent": {"Al": 2.64, "Bi": 8.24, "O": 67.05, "Ta": 19.11, "Zn": 2.97}, "how_its_cells_were_made": "The learned potential PET-MAD-S 1.6 cooled 6 melts of about 100 atoms (starting temperature 4100 to 4400 K) at 90 to 98 K/ps, with its pressure corrected to DFT's, to 45% of their starting temperature, and then to 300 K in a few ps. VASP, in r²SCAN+rVV10 without spin, then relaxed each glass's atoms and volume at 0 K. Springs kept the hot anions from pairing. So fast a quench leaves more disorder than a real glass has, and the composition may really crystallise or unmix.", "cell": "Number 1 of 6. One cell's values scatter about the glass's.", "atoms_in_the_cell": {"Al": 3, "Bi": 8, "O": 67, "Ta": 19, "Zn": 3}, "structure": {"method": "A learned potential's quench, last relaxed in r²SCAN+rVV10 by our DFT code.", "cubic_cell_side_angstrom": 11.382, "positions_angstrom": {"Al": [[0.13, 6.28, 6.53], [2.05, 4.29, 6.55], [6.51, 3.05, 2.59]], "Bi": [[2.3, 9.25, 1.34], [9.99, 3.12, 7.06], [3.85, 10.66, 6.22], [1.05, 3.6, 9.58], [8.19, 8.34, 2.54], [3.83, 6.37, 2.37], [2.33, 1.92, 1.12], [7.07, 4.56, 8.0]], "O": [[0.32, 9.59, 3.19], [0.23, 4.48, 7.28], [0.48, 8.53, 0.24], [4.66, 11.21, 8.38], [9.76, 10.07, 0.91], [5.01, 2.56, 8.44], [2.04, 10.93, 8.14], [4.86, 6.38, 0.35], [9.11, 4.99, 8.5], [1.61, 10.72, 5.36], [0.45, 1.48, 6.81], [6.9, 1.73, 1.48], [6.07, 9.33, 6.27], [6.91, 0.22, 7.38], [7.59, 2.52, 8.61], [10.47, 7.21, 7.67], [5.86, 4.25, 10.28], [3.27, 1.39, 5.51], [9.98, 1.95, 2.09], [4.43, 8.64, 1.84], [2.17, 1.79, 3.3], [11.18, 0.78, 4.01], [9.19, 3.49, 11.19], [3.05, 9.85, 10.76], [4.7, 0.02, 1.73], [10.42, 5.71, 5.22], [6.5, 4.51, 1.67], [10.28, 7.16, 10.44], [6.9, 10.09, 1.52], [0.25, 7.98, 5.56], [11.32, 10.32, 9.79], [1.88, 6.05, 6.43], [2.31, 7.67, 3.46], [8.82, 8.88, 9.46], [2.32, 6.99, 0.9], [5.1, 2.72, 3.51], [1.21, 5.78, 9.74], [3.71, 4.29, 5.66], [2.12, 1.31, 10.19], [6.26, 11.15, 4.33], [10.39, 10.48, 7.22], [6.39, 8.5, 3.71], [7.41, 0.56, 10.35], [8.49, 9.23, 5.45], [7.76, 7.17, 7.28], [4.25, 5.74, 8.42], [1.5, 3.25, 5.21], [9.47, 4.68, 2.63], [7.44, 6.33, 9.92], [0.9, 0.22, 1.34], [8.66, 0.88, 5.6], [9.02, 11.23, 3.17], [2.97, 8.55, 6.19], [7.92, 6.53, 4.35], [4.94, 0.76, 10.59], [2.59, 3.57, 8.1], [5.33, 6.68, 5.81], [2.96, 4.34, 2.76], [2.95, 3.9, 10.71], [0.6, 2.98, 0.64], [7.84, 2.97, 3.72], [3.69, 9.98, 4.02], [7.55, 7.05, 1.1], [8.13, 4.24, 6.09], [11.25, 5.39, 0.98], [10.15, 3.09, 4.84], [10.47, 1.44, 9.1]], "Ta": [[8.98, 4.91, 4.48], [8.94, 6.95, 8.86], [1.71, 8.82, 4.79], [6.82, 7.67, 5.66], [0.11, 0.11, 8.2], [7.41, 10.79, 5.73], [10.23, 9.19, 10.7], [3.2, 11.29, 9.65], [4.18, 4.15, 9.31], [10.29, 3.64, 1.24], [3.43, 3.2, 4.19], [5.2, 9.94, 2.94], [10.84, 11.01, 2.4], [6.3, 0.27, 0.63], [0.7, 6.59, 11.29], [6.16, 1.12, 8.87], [6.5, 5.69, 0.19], [9.21, 1.65, 3.94], [1.37, 1.3, 5.07]], "Zn": [[10.1, 8.77, 6.45], [8.87, 1.99, 10.03], [3.66, 6.68, 6.76]]}}, "density": {"method": "The volume that VASP's r²SCAN+rVV10 gave after the learned potential's quench.", "known_error": "It was 4% from the measured density (root mean square) in 45 oxide glasses and dense films.", "g_per_cm3": 7.27}, "thermal_conductivity": {"method": "Calculated by the harmonic theory of Allen and Feldman, in r²SCAN+rVV10 without spin, by our plane-wave PAW DFT code. That relaxed the cell's atoms again at its volume, to 0.003 eV/Å, and found its force constants by perturbation theory, at 500 eV and Γ. They were interpolated to 4×4×4 wavevectors, with the long-ranged forces of the Born charges. A mode's diffusivity sums its couplings to the others by the heat flux, and we gave that sum's delta function a Gaussian's standard deviation of 1 meV, which is four spacings of the lower half of the modes. The modes have Bose–Einstein statistics, and the structure is frozen at every temperature. Anharmonicity, the long free paths of sound waves, any electrons' heat and a film's interfaces are left out.", "known_error": "It usually reads low, and it failed its check on films. For about 55 bulk oxide glasses at room temperature, it gave a median 0.8 of the measured value, and 0.65 to 1.1 for eight in ten. About a quarter of those were measured as diffusivities, which we multiplied by our own heat capacities. For 19 oxide and nitride films the median was 0.8 too, but that range was 0.5 to 1.6, and it predicted the changes between one laboratory's films no better than assuming none. In–Zn and In–Ga–Zn oxides read 0.45 to 0.75, and no oxide of Hf or Zr could be checked. Other temperatures are nearly unchecked, and the cold values can be much lower still, as Si₃N₄'s was at 100 K.", "at_300_k_w_per_m_k": 0.605, "along_x_y_and_z_at_300_k_w_per_m_k": [0.549, 0.629, 0.637], "by_temperature_w_per_m_k": {"100 K": 0.318, "150 K": 0.425, "200 K": 0.504, "250 K": 0.562, "300 K": 0.605, "400 K": 0.661, "500 K": 0.693, "600 K": 0.713}}, "dielectric_response": {"method": "Perturbation theory in r²SCAN+rVV10 by our DFT code, on a shifted 2×2×2 mesh, with the ions' part from the harmonic modes at Γ. One soft mode can dominate that part in a cell.", "known_error": "These weren't themselves checked against measurements. In 356 oxide cells both constants were a median 2% above those of a method in VASP, whose static constant erred by about 25% against measured oxides. That one was 1.6 to 1.8 times too high for five of nine films with much La or Zr, and only 0.4 to 0.6 of the four highest measured constants, those of Nb₂O₅, SrTa₂O₆, LaLuO₃ and a bismuth borate.", "electronic_dielectric_constant": 4.17, "static_dielectric_constant": 23.5, "mean_born_charges_e": {"Al": 3.31, "Bi": 4.43, "O": -2.41, "Ta": 5.72, "Zn": 2.46}}, "run_times": ["r²SCAN+rVV10 relaxation, perturbation theory with a field and Allen–Feldman sums in our DFT code (100 atoms): 674 s on 16 vCPUs (AMD EPYC)."]}